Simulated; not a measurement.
{"formula": "Co2FeGa", "space_group": "Fm-3m", "property": "a calculation that gave no result", "of": {"calculation": "a search for hops corrected by DFT", "settings": {"ion": "Co", "by": "interstitial", "directions": 3}}, "method": {"name": "a search for hops corrected by DFT, for the crystal as relaxed in r²SCAN", "program": "UPET 0.3.1, and the DFT code"}, "notes": ["The remaining notes are on the crystal's structure and ground state.", "r²SCAN can give a metal moments that are too large, or that the real one lacks, and can choose the wrong order."], "structure": {"cell": {"a": 5.671}, "sites": [["Co", "8c", 0.25, 0.25, 0.25], ["Fe", "4a", 0, 0, 0], ["Ga", "4b", 0.5, 0.5, 0.5]], "relaxed_in": "r²SCAN", "starting_structure": "a measured one from the Crystallography Open Database"}, "ground_state": {"method": "r²SCAN", "program": "dft", "energy_above_hull_meV_per_atom": 0, "magnetic_order": "ferromagnetic"}, "notes_on_the_results": {"notes": ["No barrier is given for interstitial Co in all three directions, since DFT didn't settle the saddle in 10 steps from the learned potential's structure. The search ran in the learned potential PET-OMat, in a supercell of 64 atoms that repeats every 9.8 Å, with the crystal's lattice held. The interstitial is neutral, since the crystal is a metal. As the potential relaxes it in this supercell, without DFT, the interstitial is a pair of Co atoms 1.96 Å apart that share one Co site. Energies are counted from the interstitial's lowest form, and the potential's values, in the same supercell, are in brackets. Those values, all of the potential's other figures below and the lengths of the hops come from structures that the potential relaxed and DFT didn't. The hop calculated in r²SCAN is one in which 3 atoms move, but not in step, by 2.28, 0.97 and 0.97 Å, with its saddle at 0.46 eV (0.22). DFT's steps broke off before they had settled the saddle at 0.46 eV, so that energy is only the last step's, and is no result. The potential's own energies, on structures that it relaxed and DFT didn't, give 0.22 eV in this supercell. Taken as they stand, DFT's give a path in all three directions at 0.46 eV. That figure comes from a run that broke down, so it is no result. For such a defect a potential can be much farther from DFT than for a simple ion in a salt. In the supercell the potential has 0.22 eV for the saddle that limits its own easiest path, and on the same structures, with no atom moved, a second potential, MACE-MPA-0, has 0.10 eV."]}, "run_times": {"this_calculation": ["The learned potential PET-OMat, relaxations and nudged elastic bands for an interstitial's hops, then single points of the smaller cell in MACE-MPA-0 (65 atoms, at least 7 paths, minima and saddles relaxed again with 257 atoms): 12 min on 16 vCPUs (AMD EPYC).", "The learned potential PET-OMat, finite-difference Hessian to precondition DFT's steps, 2 runs (65 atoms): 54 to 58 s each on 4 vCPUs (AMD EPYC).", "r²SCAN single point, 6 runs (65 atoms, 5×5×5 k-mesh, spin-polarised): 6.2 to 12 min each on 16 vCPUs (AMD EPYC), summing to 57 min.", "r²SCAN single point, 8 runs (65 atoms, 5×5×5 k-mesh, spin-polarised): 6.8 to 8.8 min each on 32 vCPUs (AMD EPYC), summing to 60 min.", "Together these used 51 vCPU-hours."]}}